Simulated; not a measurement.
{"conductor": "Os (hcp)", "space_group": "P6_3/mmc (194)", "shape": "a free-standing wire along [0001]", "atoms_in_the_bare_cut's_repeat": "Os54", "nominal_diameter_nm_at_r²SCAN's_lattice": 1.5, "series": ["The wires of Os (hcp) along [0001]"], "about": "The ballistic conductance counts the channels that are open along the current, with the atoms at rest. It's the most that this perfect periodic structure could pass, with ideal contacts, and isn't a resistivity: a real line conducts far less once it's longer than a mean free path, and roughness can scatter its surface's states most.", "method": "Plane-wave PAW DFT in VASP, in r²SCAN, PBEsol and RPBE, at 450 eV, with the datasets Os, about 11 Å of vacuum and no dipole correction. The structure is r²SCAN's, and in PBEsol and RPBE it's scaled evenly to that method's own bulk volume, without being relaxed again. The self-consistent run, which gives the work function, has a Gaussian smearing of 0.06 eV, and k-points that span 60 Å or more. In its fixed potential we took the bands and their slopes at 45 k-points in r²SCAN, on a mesh that is 3 times as fine near the Fermi level. Our own script then continued each level linearly across its cell of that mesh, found the chemical potential at 300 K, and averaged the number of open channels over the electrons' energies. The bulk's values are calculated likewise, along the same direction. The nominal diameter and cross-section are those of a cylinder that holds the conductor's atoms at the bulk's mean volume for an atom. The excess energy is at 0 K, over as much of the bulk crystal as its atoms make. 1 fΩ m² is 10⁻¹⁵ Ω m², and one quantum is 77.5 µS.", "structure_found_by": "Of the round cuts of about this diameter through the crystal, we took the one that breaks the fewest bonds for its girth, by a count of bonds and not by DFT. It keeps r²SCAN's bulk lattice along its axis, in the shortest repeat. PBEsol relaxed all its atoms, both as cut and from a shaken start with no symmetry. The shaken one ended no lower, to within 14 meV, so r²SCAN then relaxed the other. Longer repeats and other packings weren't searched, so it needn't be the lowest form, and a real wire might reconstruct or break up. r²SCAN's relaxation has 0.1 eV of smearing, and k-points that span 40 Å or more. With those it also tried a start with parallel moments and one with mixed signs. The cell is 0.527 eV lower with moments, so it was relaxed again with them, and the other methods start from those. Each method's final run also started from larger moments, whose state is taken, with no further relaxation, if it's over 3 meV lower. Another magnetic order may be lower still.", "tests": "Our sums gave free electrons' exact conductance within 1% in one, two and three dimensions, but they can miscount at a node or a small gap, usually upwards, unless the mesh there is very fine. Several metals' bulk conductances are within about 1% of those that a second code, our DFT code, gave by another method, and CoSi's and CuAl2's within 3%. A finer mesh moved most tested bulks' by at most about 1%. In six wires, of Cu, Ru, Mo, NiAl, CoSi and NbAs, a cutoff of 600 eV, 5 Å more vacuum or denser k-points in the self-consistent run moved r²SCAN's conductance by at most 1.3%, its excess energy by 0.2% and its work function by 0.09 eV (2%). Two other settings matter more. ", "lab_check": "The conductance hasn't been checked against measurements. The work functions missed our check, on 24 clean faces of ten elements, in films of 1.5 nm or more, against Derry, Kern and Worth's recommended values (as arXiv:1902.07811 quotes them). On average r²SCAN's were 0.28 eV (5.9%) off, PBEsol's 0.20 eV (4.2%) and RPBE's 0.41 eV (8.7%), mostly too low, where our mark was 5%. Their changes between faces were 38 to 43% off, against a mark of 35%, though about 89% had the right sign.", "doubts": ["Some of these results are doubtful; see the notes after them."], "results": {"r²SCAN": {"ballistic_conductance_along": {"[0001]": {"in_quanta_of_2e2_over_h": 17.8, "per_area_of_the_cross_section_per_fOhm_m2": 0.785, "the_bulk's_per_fOhm_m2": 1.44, "over_the_bulk's": 0.546, "quanta_with_the_chemical_potential_shifted_by_eV": {"-0.2": 19.9, "-0.1": 18.4, "+0.1": 23.3, "+0.2": 23.9}, "percent_in_the_up_spin": 53, "conductivity_over_the_bulk's_if_all_states_had_one_lifetime": 0.246}}, "density_of_states_at_the_chemical_potential_per_eV_and_atom_of_the_conductor": 0.862, "the_bulk's_density_of_states": 0.577, "work_function_eV": 4.99, "excess_energy_eV_per_atom": 0.955, "excess_energy_per_nominal_surface_J_m2": 4.07, "moments_in_the_atoms'_spheres_muB": {"least": -0.63, "most": 0.88, "sum": 7.8}}, "PBEsol": {"lengths_scaled_by": 0.9967, "ballistic_conductance_along": {"[0001]": {"in_quanta_of_2e2_over_h": 21.7, "per_area_of_the_cross_section_per_fOhm_m2": 0.962, "the_bulk's_per_fOhm_m2": 1.45, "over_the_bulk's": 0.666, "quanta_with_the_chemical_potential_shifted_by_eV": {"-0.2": 23.9, "-0.1": 23.7, "+0.1": 22.8, "+0.2": 27.4}, "percent_in_the_up_spin": 47, "conductivity_over_the_bulk's_if_all_states_had_one_lifetime": 0.247}}, "density_of_states_at_the_chemical_potential_per_eV_and_atom_of_the_conductor": 1.44, "the_bulk's_density_of_states": 0.59, "work_function_eV": 5.08, "excess_energy_eV_per_atom": 1.003, "excess_energy_per_nominal_surface_J_m2": 4.31, "moments_in_the_atoms'_spheres_muB": {"least": -0.15, "most": 0.29, "sum": 3.12}}, "RPBE": {"lengths_scaled_by": 1.0085, "ballistic_conductance_along": {"[0001]": {"in_quanta_of_2e2_over_h": 20.8, "per_area_of_the_cross_section_per_fOhm_m2": 0.902, "the_bulk's_per_fOhm_m2": 1.41, "over_the_bulk's": 0.638, "quanta_with_the_chemical_potential_shifted_by_eV": {"-0.2": 25.1, "-0.1": 21.8, "+0.1": 23.8, "+0.2": 25.3}, "percent_in_the_up_spin": 43, "conductivity_over_the_bulk's_if_all_states_had_one_lifetime": 0.273}}, "density_of_states_at_the_chemical_potential_per_eV_and_atom_of_the_conductor": 1.13, "the_bulk's_density_of_states": 0.629, "work_function_eV": 4.83, "excess_energy_eV_per_atom": 0.853, "excess_energy_per_nominal_surface_J_m2": 3.58, "moments_in_the_atoms'_spheres_muB": {"least": -0.32, "most": 0.52, "sum": 5.04}}, "PBEsol+SOC": {"no_result": "It's magnetic in PBEsol, and we added spin–orbit coupling only where there are no moments."}}, "agreement_on_the_conductance_per_area": {"[0001]": {"range_across_methods_as_percent_of_their_mean": 20, "it_is": "below the bulk's in every method"}}, "inside_the_wire": {"about": "In r²SCAN. The shares of the conductance along [0001] weigh each state by its projections on the atoms' spheres, which favour d orbitals.", "a_bond_joins_atoms_of_the_ideal_cut_within_A": 3.21, "percent_of_the_bulk's_bonds_lost": 17, "mean_change_in_a_bond's_length_percent": -1.2, "widest_distance_across_between_nuclei_A": 13.5, "percent_of_atoms_that_lost_a_bond": 56, "percent_of_the_conductance_on_those": 59}, "structure_in_r²SCAN": {"repeat_A": [[4.3192, 0.0, 0.0]], "currents'_directions": {"[0001]": [1.0, 0.0, 0.0]}, "atoms_A": [["Os", 3.239, 7.555, 11.521], ["Os", 1.08, 7.555, 9.957], ["Os", 1.08, 6.2, 12.303], ["Os", 3.239, 4.845, 11.521], ["Os", 3.239, 6.2, 9.175], ["Os", 1.08, 4.845, 9.957], ["Os", 3.239, 8.922, 9.167], ["Os", 3.239, 6.2, 13.882], ["Os", 1.08, 3.478, 12.31], ["Os", 1.08, 6.2, 7.596], ["Os", 1.08, 8.922, 12.31], ["Os", 3.239, 3.478, 9.167], ["Os", 1.08, 4.834, 14.682], ["Os", 1.08, 8.932, 7.585], ["Os", 3.239, 7.566, 6.796], ["Os", 3.239, 3.468, 13.893], ["Os", 3.239, 10.298, 11.528], ["Os", 3.239, 8.932, 13.893], ["Os", 1.08, 10.298, 9.95], ["Os", 1.08, 7.566, 14.682], ["Os", 3.239, 2.102, 11.528], ["Os", 3.239, 4.834, 6.796], ["Os", 1.08, 2.102, 9.95], ["Os", 1.08, 3.468, 7.585], ["Os", 3.239, 4.855, 16.273], ["Os", 3.239, 10.32, 6.807], ["Os", 1.08, 2.08, 14.67], ["Os", 1.08, 7.545, 5.204], ["Os", 3.239, 7.545, 16.273], ["Os", 3.239, 11.665, 9.136], ["Os", 1.08, 0.735, 12.341], ["Os", 1.08, 4.855, 5.204], ["Os", 1.08, 10.32, 14.67], ["Os", 1.08, 11.665, 12.341], ["Os", 3.239, 0.735, 9.136], ["Os", 3.239, 2.08, 6.807], ["Os", 1.08, 11.556, 7.647], ["Os", 1.08, 6.2, 16.923], ["Os", 3.239, 0.844, 13.831], ["Os", 3.239, 6.2, 4.554], ["Os", 3.239, 11.556, 13.831], ["Os", 1.08, 0.844, 7.647], ["Os", 1.08, 10.229, 5.351], ["Os", 1.08, 3.549, 16.921], ["Os", 3.239, 2.171, 16.126], ["Os", 3.239, 8.851, 4.556], ["Os", 3.239, 12.88, 11.534], ["Os", 3.239, 10.229, 16.126], ["Os", 1.08, 8.851, 16.921], ["Os", 1.08, 12.88, 9.943], ["Os", 3.239, -0.48, 11.534], ["Os", 3.239, 3.549, 4.556], ["Os", 1.08, -0.48, 9.943], ["Os", 1.08, 2.171, 5.352]], "their_moments_muB": [0.09, 0.09, 0.09, 0.09, 0.09, 0.09, -0.02, -0.02, -0.02, -0.02, -0.02, -0.02, 0.02, 0.02, 0.02, 0.02, 0.02, 0.02, 0.02, 0.02, 0.02, 0.02, 0.02, 0.02, 0.04, 0.04, 0.04, 0.04, 0.04, 0.04, 0.04, 0.04, 0.04, 0.04, 0.04, 0.04, -0.62, -0.62, -0.62, -0.62, -0.62, -0.62, 0.89, 0.89, 0.89, 0.89, 0.89, 0.89, 0.89, 0.89, 0.89, 0.89, 0.89, 0.89]}, "notes_on_the_results": {"doubts": ["It has moments in r²SCAN, unlike the bulk in these runs. r²SCAN tends to overestimate a metal's moments, so they may be too large or spurious.", "The methods differ by over half on the largest moment, which is part of their spread."]}, "run_times": ["r²SCAN relaxation of a bulk crystal, in VASP, 2 runs (2 atoms): 18 to 80 s each on 16 vCPUs (AMD EPYC, Intel Xeon).", "r²SCAN bands of a bulk crystal, in VASP (2 atoms): 145 s on 16 vCPUs (AMD EPYC).", "PBEsol relaxation of a bulk crystal, in VASP, 2 runs (2 atoms): 9 to 31 s each on 16 vCPUs (AMD EPYC, Intel Xeon).", "PBEsol bands of a bulk crystal, in VASP (2 atoms): 44 s on 16 vCPUs (Intel Xeon).", "RPBE relaxation of a bulk crystal, in VASP, 2 runs (2 atoms): 13 to 30 s each on 16 vCPUs (AMD EPYC, Intel Xeon).", "RPBE bands of a bulk crystal, in VASP (2 atoms): 77 s on 16 vCPUs (AMD EPYC).", "PBEsol bands with spin–orbit coupling of a bulk crystal, in VASP (2 atoms): 180 s on 16 vCPUs (Intel Xeon).", "PBEsol relaxation of a wire, in VASP, 2 runs (54 atoms): 1,481 to 4,977 s each on 32 vCPUs (AMD EPYC, Intel Xeon).", "r²SCAN relaxation of a wire, in VASP, 2 runs (54 atoms): 4,695 to 5,114 s each on 32 vCPUs (Intel Xeon).", "r²SCAN single point of a wire, in VASP, 3 runs (54 atoms): 4,570 to 7,358 s each on 32 vCPUs (AMD EPYC, Intel Xeon).", "r²SCAN bands of a wire, in VASP (54 atoms): 18,564 s on 32 vCPUs (AMD EPYC).", "r²SCAN single point of a bulk crystal, in VASP (2 atoms): 27 s on 16 vCPUs (Intel Xeon).", "PBEsol bands of a wire, in VASP (54 atoms): 12,900 s on 32 vCPUs (AMD EPYC).", "PBEsol single point of a wire, in VASP (54 atoms): 2,354 s on 32 vCPUs (AMD EPYC).", "PBEsol single point of a bulk crystal, in VASP (2 atoms): 14 s on 16 vCPUs (AMD EPYC).", "RPBE bands of a wire, in VASP (54 atoms): 13,318 s on 32 vCPUs (AMD EPYC).", "RPBE single point of a wire, in VASP (54 atoms): 1,540 s on 32 vCPUs (AMD EPYC).", "RPBE single point of a bulk crystal, in VASP (2 atoms): 16 s on 16 vCPUs (AMD EPYC)."]}